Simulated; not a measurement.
{"formula": "AlAs", "space_group": "F-43m", "property": "a dopant's or impurity's charge states, levels and formation energy", "of": {"defect": "Ir on Al's site"}, "series": ["Guests on Al's site in AlAs (F-43m)", "Ir on Al's site in different crystals"], "results": {"r²SCAN": {"method": {"name": "r²SCAN supercell at one k-point, searched from several starting structures in PBEsol, corrected for its size, and set against HSE06's band edges, with the energies of the states that are stable or nearly so from a larger supercell of 128 atoms", "program": "VASP 6.6.1 for the supercells and the alignment of the band edges, and our DFT code for the host's permittivities, gap in HSE06 and competing phases, with our own scripts for the search, the relaxations and the size correction", "known_error": "As it's run here, against 33 measured levels of 4d and 5d metals on a site (21 in Si or Ge), this method was 0.18 eV off on average, or 14% of the gap (35% at worst), and mostly too high, where guessing mid-gap is 26% off. Any that it didn't find in the gap (5) count as at its edge. That passed our mark. The tests of the method as it's run here weren't blind: the calculation, and our rules for which values count, were refined after results on those cases had been seen, though nothing was fitted to them. Formation energies were checked only for 8 interstitial 3d metals in Si, and were 0.43 eV (16%) from measured ones on average, and mostly too low.", "formation_energies": "They are VASP's, all raised by 0.03 eV, which is our DFT code's difference from it on single points at a charge of 0, each with its own elements. That is because VASP's PAW files here are lighter."}, "values": {"host_band_gap_in_HSE06_eV": 2.09, "stable_charges": [2, 1, 0, -1], "transition_levels": [{"charges": "+2/+1", "above_valence_band_eV": 0.33, "below_conduction_band_eV": 1.76}, {"charges": "+1/0", "above_valence_band_eV": 0.94, "below_conduction_band_eV": 1.15}, {"charges": "0/-1", "above_valence_band_eV": 1.37, "below_conduction_band_eV": 0.72}], "formation_energy_with_fermi_level_at_valence_band_top_eV": {"+2": 2.0, "+1": 2.32, "0": 3.26, "-1": 4.63, "-2": 6.84, "-3": 9.75}, "formation_energy_with_fermi_level_in_mid_gap_eV": 3.26, "growth_for_these_energies": {"favours_the_defect": "most", "chemical_potentials_from_elements_at_0_K_eV": {"Ir": -1.11, "Al": -0.96}, "in_equilibrium_with": ["solid IrAs₃ from the Materials Project", "solid IrAl from the Materials Project"]}, "unpaired_electrons": {"+2": 0, "+1": 1, "0": null, "-1": null}, "capture_of_a_carrier": {"charge_before": 1, "captures": "electron", "zero_phonon_line_eV": 1.15, "relaxation_energy_eV": 0.26, "mean_phonon_energy_meV": 29, "huang_rhys_factor": 9.1, "classical_barrier_to_nonradiative_capture_eV": 0.77, "emission_peak_if_radiative_eV": 0.89, "emission_width_at_300_K_eV": 0.29}}, "bader_charges": {"method": "Bader's partition of r²SCAN's density in our DFT code, on VASP's structures and spins, in units of e. They are usually much smaller than formal charges.", "by_the_cell's_charge": {"+2": {"guest": -0.17, "atom_that_it_replaces": 2.11, "nearest_neighbours": [{"element": "As", "count": 4, "mean_charge": -1.23, "in_the_perfect_crystal": -2.11}]}, "+1": {"guest": -0.18, "atom_that_it_replaces": 2.11, "nearest_neighbours": [{"element": "As", "count": 4, "mean_charge": -1.37, "in_the_perfect_crystal": -2.11}]}, "0": {"guest": -0.24, "atom_that_it_replaces": 2.11, "nearest_neighbours": [{"element": "As", "count": 4, "mean_charge": -1.48, "in_the_perfect_crystal": -2.11}]}, "−1": {"guest": -0.22, "atom_that_it_replaces": 2.11, "nearest_neighbours": [{"element": "As", "count": 4, "mean_charge": -1.65, "in_the_perfect_crystal": -2.11}]}}}, "second_code": {"method": "Our DFT code repeated the stable states in r²SCAN as single points on VASP's structures and spins, with its own PAW files and its own energies of the elements. It then searched each for a lower electronic state, with the spin free and the atoms held. The structures, the band edges, any change in a larger supercell and any hydrogen-like estimate are taken from the first calculation, so those aren't checked.", "levels_above_valence_band": {"(+2/+1)": {"VASP_eV": 0.33, "dft_eV": 0.33, "difference_as_percent_of_the_gap": 0.1}, "(+1/0)": {"VASP_eV": 0.94, "dft_eV": 0.95, "difference_as_percent_of_the_gap": 0.4}, "(0/−1)": {"VASP_eV": 1.37, "dft_eV": 1.36, "difference_as_percent_of_the_gap": -0.4}}, "formation_energy_from_the_elements_in_mid_gap": {"VASP_eV": 3.08, "dft_eV": 3.11, "difference_as_percent": 1.1}, "search_by_charge": {"+2": "It found no state more than 0.05 eV lower.", "+1": "It found no state more than 0.05 eV lower.", "0": "It found no state more than 0.05 eV lower.", "−1": "It found no state more than 0.05 eV lower."}}, "g0w0": {"method": "Our DFT code ran G₀W₀ from r²SCAN, without spin–orbit coupling, on the host's own cell, with a k-mesh of 4×4×4, and on the defect's closed shells, with the supercell's 54 sites and one k-point. A closed shell's quasiparticle gives the level with the atoms held, and our own code corrects that for the cell's size, taking its charge as a point. VASP's energy of the relaxation that follows is added where an electron leaves, and subtracted where one arrives. A level that takes several electrons at once is the mean of its steps. These levels weren't converged in the cell's size or checked against measurements, and a d or f level can depend strongly on the functional from which G₀W₀ starts.", "host's_gap_eV": 2.4, "levels": {"(+2/+1)": {"r²SCAN's_level_as_percent_of_HSE06's_gap": 16, "G₀W₀'s_level_above_its_valence_band_eV": 0.39, "as_percent_of_its_gap": 16, "steps": [{"from_charge": 2, "to_charge": 1, "G₀W₀'s_level_with_the_atoms_held_eV": 0.46, "r²SCAN's_relaxation_energy_eV": 0.22, "change_in_a_larger_supercell_eV": 0.15}]}, "(+1/0)": {"r²SCAN's_level_as_percent_of_HSE06's_gap": 45, "G₀W₀'s_level_above_its_valence_band_eV": 1.12, "as_percent_of_its_gap": 47, "steps": [{"from_charge": 0, "to_charge": 1, "G₀W₀'s_level_with_the_atoms_held_eV": 0.78, "r²SCAN's_relaxation_energy_eV": 0.23, "change_in_a_larger_supercell_eV": 0.1}]}}}}, "HSE06": {"method": {"name": "HSE06 supercell at one k-point, with the atoms relaxed from where r²SCAN left them after a search in PBEsol, and corrected for its size, with r²SCAN's changes of energy in a larger supercell of 128 atoms", "program": "Our DFT code, after the semilocal runs in VASP 6.6.1, with our own scripts for the search, the relaxations and the size correction", "known_error": "As it's run here, against 33 measured levels of 4d and 5d metals on a site (21 in Si or Ge), this method was 0.12 eV off on average, or 10% of the gap (32% at worst), and mostly too high, where guessing mid-gap is 26% off. Any that it didn't find in the gap (6) count as at its edge. That passed our mark. The tests of the method as it's run here weren't blind: the calculation, and our rules for which values count, were refined after results on those cases had been seen, though nothing was fitted to them."}, "values": {"host_band_gap_eV": 2.09, "stable_charges": [2, 1, 0, -1], "transition_levels": [{"charges": "+2/+1", "above_valence_band_eV": 0.21, "below_conduction_band_eV": 1.88}, {"charges": "+1/0", "above_valence_band_eV": 0.79, "below_conduction_band_eV": 1.3}, {"charges": "0/-1", "above_valence_band_eV": 1.3, "below_conduction_band_eV": 0.79}], "capture_of_a_carrier": {"charge_before": 1, "captures": "electron", "zero_phonon_line_eV": 1.3, "relaxation_energy_eV": 0.26, "mean_phonon_energy_meV": 27, "huang_rhys_factor": 9.5, "classical_barrier_to_nonradiative_capture_eV": 1.04, "emission_peak_if_radiative_eV": 1.04, "emission_width_at_300_K_eV": 0.29}}}, "DD-RSH-CAM": {"method": {"name": "DD-RSH-CAM supercell at one k-point, with the atoms relaxed from where r²SCAN left them after a search in PBEsol, and corrected for its size, with r²SCAN's changes of energy in a larger supercell of 128 atoms", "program": "Our DFT code, after the semilocal runs in VASP 6.6.1, with our own scripts for the search, the relaxations and the size correction", "known_error": "As it's run here, against 31 measured levels of 4d and 5d metals on a site (21 in Si or Ge), this method was 0.17 eV off on average, or 13% of the gap (32% at worst), and mostly too high, where guessing mid-gap is 25% off. Any that it didn't find in the gap (6) count as at its edge. That passed our mark. It gave no value for 2 more. The tests of the method as it's run here weren't blind: the calculation, and our rules for which values count, were refined after results on those cases had been seen, though nothing was fitted to them."}, "values": {"host_band_gap_eV": 2.23, "stable_charges": [2, 1, 0, -1], "transition_levels": [{"charges": "+2/+1", "above_valence_band_eV": 0.26, "below_conduction_band_eV": 1.97}, {"charges": "+1/0", "above_valence_band_eV": 0.84, "below_conduction_band_eV": 1.39}, {"charges": "0/-1", "above_valence_band_eV": 1.31, "below_conduction_band_eV": 0.93}], "capture_of_a_carrier": {"charge_before": 1, "captures": "electron", "zero_phonon_line_eV": 1.39, "relaxation_energy_eV": 0.29, "mean_phonon_energy_meV": 27, "huang_rhys_factor": 10.6, "classical_barrier_to_nonradiative_capture_eV": 1.07, "emission_peak_if_radiative_eV": 1.1, "emission_width_at_300_K_eV": 0.3}}}}, "agreement": "The functionals r²SCAN, HSE06 and DD-RSH-CAM agree that this defect can turn positive (a donor level) or negative (an acceptor level), and that it is stable at a charge of +2, +1, 0 and −1. A level counts here however deep it is, and needn't dope the crystal. Of the levels that can be compared, (+1/0) differs most: r²SCAN, HSE06 and DD-RSH-CAM put it 45%, 38% and 38% of the way up their gaps, and differ by 7% of the gap. These results aren't independent: the hybrids start from r²SCAN's structures and spins, or from each other's, and try no other charge, and r²SCAN takes HSE06's band edges.", "formation_energy_from_the_elements_in_mid_gap": {"about": "The guest comes from its element at 0 K, and any atom that it replaces returns to its own, so no compound limits their chemical potentials. The Fermi level is in the middle of HSE06's gap, and each method has its own lowest charge there. The elements have r²SCAN's structures and magnetic orders in each method, but for weak moments and moves worth under 0.05 eV, and any change that r²SCAN found in a larger supercell is added in each. Unless it's noted otherwise, the r²SCAN and rev-vdW-DF2 values are VASP's, shifted by our DFT code's difference from it on single points in r²SCAN. The HSE06 value comes from the same code and supercells as its levels, with no dispersion forces. The rev-vdW-DF2 value comes from single points in VASP on r²SCAN's structures and spins, at each charge within 0.5 eV of the lowest in r²SCAN. HSE06's and rev-vdW-DF2's formation energies haven't been checked against measurements. HSE06's value rests on elemental Ir, and a hybrid is poorly suited to a metal with partly filled d bands.", "r²SCAN": {"program": "VASP, shifted towards our DFT code", "charge": 0, "energy_eV": 3.11}, "HSE06": {"program": "our DFT code", "charge": 0, "energy_eV": 2.92, "by_charge_with_fermi_level_at_valence_band_top_eV": {"+2": 1.93, "+1": 2.13, "0": 2.92, "−1": 4.22}}, "rev-vdW-DF2": {"program": "VASP, shifted towards our DFT code", "charge": 0, "energy_eV": 3.0}, "agreement": {"on_the_sign": "they agree", "spread_eV": 0.19, "spread_as_percent_of_the_mean_size": 6}}, "explaining_quantities": {"about": "These are for the first supercell, and the charges that came out stable, except those whose energy is only an estimate. Each functional relaxes from the last one's structure, and stops once it's predicted to gain under 8 meV more (16 in r²SCAN, after its first step), so distances may be a few hundredths of an Å off its own minimum, or still the last one's. One k-point can split bonds that should be equal, by as much as 6% for a soft centre in a narrow gap, and so a splitting of that size doesn't show a real distortion. A guest's move off its site may be false too. Orbitals are Kohn–Sham ones at the supercell's one k-point, which misses the band edges, and count from that functional's own valence-band top with no correction for the cell's charge, so they aren't transition levels. The nearest atoms needn't all be bonded.", "host_band_edges_on_r²SCAN's_structure_with_the_mean_potentials_aligned": {"r²SCAN": {"valence_band_top_eV": 0.0, "conduction_band_bottom_eV": 1.81}, "HSE06": {"valence_band_top_eV": -0.24, "conduction_band_bottom_eV": 1.85}}, "host_static_permittivity_in_r²SCAN_principal_values": [10.2, 10.2, 10.2], "r²SCAN": {"moments_and_shares": "within VASP's atomic spheres", "nearest_atoms_of_the_replaced_atom_Å": {"As": [2.46, 2.46, 2.46, 2.46]}, "by_charge": {"+2": {"nearest_atoms_Å": {"As": [2.4, 2.4, 2.4, 2.4]}, "guest_off_its_site_Å": 0.06, "largest_move_of_a_host_atom_Å": 0.1, "the_cell's_moment_μB": 0, "highest_filled_orbital": {"eV": -0.26, "percent_on_the_guest": 6}, "lowest_empty_orbital": {"eV": 0.51, "percent_on_the_guest": 54}}, "+1": {"nearest_atoms_Å": {"As": [2.41, 2.41, 2.41, 2.42]}, "guest_off_its_site_Å": 0.04, "largest_move_of_a_host_atom_Å": 0.1, "the_cell's_moment_μB": 1, "moment_on_the_guest_μB": 0.43, "highest_filled_orbital": {"eV": 0.24, "percent_on_the_guest": 50}, "lowest_empty_orbital": {"eV": 0.9, "percent_on_the_guest": 51}}, "0": {"is_settled": false, "nearest_atoms_Å": {"As": [2.4, 2.41, 2.42, 2.42]}, "guest_off_its_site_Å": 0.2, "largest_move_of_a_host_atom_Å": 0.21, "the_cell's_moment_μB": 0, "highest_filled_orbital": {"eV": 0.64, "percent_on_the_guest": 59}, "lowest_empty_orbital": {"eV": 1.34, "percent_on_the_guest": 56}}, "-1": {"is_settled": false, "nearest_atoms_Å": {"As": [2.45, 2.45, 2.45, 2.45]}, "guest_off_its_site_Å": 0.02, "largest_move_of_a_host_atom_Å": 0.03, "the_cell's_moment_μB": 3, "moment_on_the_guest_μB": 1.36, "highest_filled_orbital": {"eV": 1.12, "percent_on_the_guest": 49}, "lowest_empty_orbital": {"eV": 1.63, "percent_on_the_guest": 68}}}}, "HSE06": {"moments_and_shares": "Hirshfeld's and Voronoi's, in our DFT code", "nearest_atoms_of_the_replaced_atom_Å": {"As": [2.46, 2.46, 2.46, 2.46]}, "by_charge": {"+2": {"nearest_atoms_Å": {"As": [2.38, 2.38, 2.38, 2.38]}, "guest_off_its_site_Å": 0.05, "largest_move_of_a_host_atom_Å": 0.12, "the_cell's_moment_μB": 0, "highest_filled_orbital": {"eV": -0.31, "percent_on_the_guest": 2}, "lowest_empty_orbital": {"eV": 0.88, "percent_on_the_guest": 32}}, "+1": {"no_atom_moved_in_this_functional": true, "nearest_atoms_Å": {"As": [2.4, 2.41, 2.4, 2.41]}, "guest_off_its_site_Å": 0.05, "largest_move_of_a_host_atom_Å": 0.11, "the_cell's_moment_μB": 1, "moment_on_the_guest_μB": 0.47, "highest_filled_orbital": {"eV": 0.11, "percent_on_the_guest": 27}, "lowest_empty_orbital": {"eV": 1.26, "percent_on_the_guest": 38}}, "0": {"nearest_atoms_Å": {"As": [2.39, 2.4, 2.41, 2.41]}, "guest_off_its_site_Å": 0.23, "largest_move_of_a_host_atom_Å": 0.23, "the_cell's_moment_μB": 0, "highest_filled_orbital": {"eV": 0.4, "percent_on_the_guest": 33}, "lowest_empty_orbital": {"eV": 1.75, "percent_on_the_guest": 34}}, "-1": {"nearest_atoms_Å": {"As": [2.43, 2.43, 2.43, 2.43]}, "guest_off_its_site_Å": 0.02, "largest_move_of_a_host_atom_Å": 0.04, "the_cell's_moment_μB": 3, "moment_on_the_guest_μB": 1.52, "highest_filled_orbital": {"eV": 0.97, "percent_on_the_guest": 29}, "lowest_empty_orbital": {"eV": 2.04, "percent_on_the_guest": 40}}}}, "DD-RSH-CAM": {"moments_and_shares": "Hirshfeld's and Voronoi's, in our DFT code", "nearest_atoms_of_the_replaced_atom_Å": {"As": [2.46, 2.46, 2.46, 2.46]}, "by_charge": {"+2": {"nearest_atoms_Å": {"As": [2.37, 2.37, 2.37, 2.37]}, "guest_off_its_site_Å": 0.06, "largest_move_of_a_host_atom_Å": 0.13, "the_cell's_moment_μB": 0, "highest_filled_orbital": {"eV": -0.32, "percent_on_the_guest": 2}, "lowest_empty_orbital": {"eV": 1.07, "percent_on_the_guest": 31}}, "+1": {"no_atom_moved_in_this_functional": true, "nearest_atoms_Å": {"As": [2.4, 2.41, 2.4, 2.41]}, "guest_off_its_site_Å": 0.05, "largest_move_of_a_host_atom_Å": 0.11, "the_cell's_moment_μB": 1, "moment_on_the_guest_μB": 0.52, "highest_filled_orbital": {"eV": 0.05, "percent_on_the_guest": 24}, "lowest_empty_orbital": {"eV": 1.45, "percent_on_the_guest": 31}}, "0": {"nearest_atoms_Å": {"As": [2.38, 2.4, 2.4, 2.4]}, "guest_off_its_site_Å": 0.24, "largest_move_of_a_host_atom_Å": 0.23, "the_cell's_moment_μB": 0, "highest_filled_orbital": {"eV": 0.32, "percent_on_the_guest": 30}, "lowest_empty_orbital": {"eV": 1.95, "percent_on_the_guest": 33}}, "-1": {"nearest_atoms_Å": {"As": [2.43, 2.43, 2.44, 2.43]}, "guest_off_its_site_Å": 0.02, "largest_move_of_a_host_atom_Å": 0.04, "the_cell's_moment_μB": 3, "moment_on_the_guest_μB": 1.62, "highest_filled_orbital": {"eV": 0.88, "percent_on_the_guest": 25}, "lowest_empty_orbital": {"eV": 2.29, "percent_on_the_guest": 37}}}}}, "structure": {"host": {"relaxed_in": "r²SCAN", "relaxed_by": "our DFT code", "cell": {"a": 5.679}, "sites": [["Al", "4a", 0, 0, 0], ["As", "4c", 0.25, 0.25, 0.25]], "starting_structure": "a measured one from the Crystallography Open Database"}, "defect_in_r²SCAN": {"supercell_vectors_Å": [[-8.518, 0.0, 8.518], [0.0, 8.518, 8.518], [-8.518, 8.518, 0.0]], "the_16_nearest_atoms_from_the_guest_by_charge_Å": {"+2": [["As", 1.36, 1.44, 1.36], ["As", 1.41, -1.34, -1.41], ["As", -1.37, 1.43, -1.36], ["As", -1.42, -1.34, 1.4], ["Al", 2.87, -2.81, 0.06], ["Al", 0.05, -2.81, 2.87], ["Al", -0.07, -2.81, -2.88], ["Al", -2.88, -2.81, -0.07], ["Al", 2.85, 0.02, 2.85], ["Al", -2.86, 0.02, -2.86], ["Al", -2.88, 0.13, 2.86], ["Al", 2.87, 0.13, -2.87], ["Al", -0.07, 2.92, 2.85], ["Al", 0.06, 2.91, -2.85], ["Al", 2.85, 2.92, -0.08], ["Al", -2.86, 2.91, 0.07]], "+1": [["As", 1.44, 1.29, 1.44], ["As", 1.39, -1.41, -1.38], ["As", -1.38, -1.41, 1.39], ["As", -1.44, 1.3, -1.45], ["Al", 2.85, 2.79, -0.03], ["Al", -0.02, 2.79, 2.85], ["Al", -2.85, 2.79, 0.01], ["Al", 0.01, 2.79, -2.86], ["Al", -2.85, 0.02, 2.85], ["Al", 2.85, 0.02, -2.85], ["Al", -2.85, -2.87, -0.05], ["Al", -0.04, -2.87, -2.86], ["Al", 2.85, -2.87, 0.04], ["Al", 0.04, -2.87, 2.86], ["Al", -2.88, -0.07, -2.89], ["Al", 2.89, -0.08, 2.89]], "0, not settled": [["As", 1.52, 1.06, 1.53], ["As", -1.51, 1.1, -1.53], ["As", 1.34, -1.52, -1.32], ["As", -1.32, -1.52, 1.35], ["Al", 2.86, 2.58, 0.04], ["Al", -2.85, 2.59, -0.04], ["Al", 0.04, 2.58, 2.86], ["Al", -0.04, 2.59, -2.86], ["Al", -2.82, -0.15, 2.84], ["Al", 2.83, -0.15, -2.82], ["Al", -2.82, -2.98, -0.02], ["Al", -0.02, -2.99, -2.82], ["Al", 2.83, -2.99, 0.04], ["Al", 0.03, -2.99, 2.84], ["Al", -2.92, -0.25, -2.92], ["Al", 2.94, -0.26, 2.94]], "-1, not settled": [["As", 1.42, -1.4, -1.42], ["As", -1.41, 1.42, -1.41], ["As", 1.41, 1.42, 1.41], ["As", -1.42, -1.4, 1.42], ["Al", 2.83, -2.82, -0.01], ["Al", -0.02, -2.82, 2.83], ["Al", 0.01, -2.82, -2.83], ["Al", -2.83, -2.82, 0.01], ["Al", 2.83, 0.03, 2.83], ["Al", -2.83, 0.03, -2.83], ["Al", -2.83, 2.84, -0.02], ["Al", 0.01, 2.84, 2.83], ["Al", 2.83, 0.01, -2.83], ["Al", 2.82, 2.84, 0.01], ["Al", -2.83, 0.01, 2.83], ["Al", -0.02, 2.84, -2.83]]}}}, "notes": {"on all the methods": ["Charges from +2 to −4 were calculated, in a supercell of 54 atoms whose images lie 12.0 Å apart. There, at one mean-value k-point, away from Γ, VASP relaxed 51 defect structures with PBEsol, and then, with r²SCAN, the best at each charge that the defect held. A relaxation stops, often at its first step in the second functional, once it is predicted to gain under 4 meV more in the first or 8 meV in the second (16 after its first step), and that gain is counted. One that runs out of steps may have up to 50 meV left. The size correction (after Kumagai and Oba) uses a static permittivity of 10.3. Of the structures in PBEsol, 20 began from random distortions, at charges of +2, +1, 0, −1 and −2. Where PBEsol left other forms near the best there, the lowest few were relaxed in r²SCAN too. Last, four in PBEsol began from the best structure of a nearby charge. That stage found no clearly lower state that is counted.", "An electron that might trap itself beside it wasn't sought.", "Only the nearest neighbours are listed, so longer bonds may be left out.", "Every value leaves out spin–orbit coupling, which in r²SCAN narrows the host's gap by 0.09 eV (5%). It is strong in the 5d shell of Ir, so any level or spin that involves that shell is less sure.", "The host was relaxed with its symmetry kept. On a coarser k-mesh that both codes took, VASP's gap with the supercell's PAW files differs from our DFT code's in HSE06 by +0.011 eV (+0.5%), and in DD-RSH-CAM by +0.055 eV (+2.5%). The conduction-band bottom is set by our DFT code's gap, so depths below it from VASP's cells would change by as much against VASP's own.", "DD-RSH-CAM's share of exact exchange comes from the electronic permittivity in r²SCAN, and wasn't made self-consistent. Fitted to the screening in the random-phase approximation on r²SCAN's bands, its inverse range is 1.19 Å⁻¹.", "The search can still miss a lower structure. In 91 settled defects of a random sample, twelve further random starting structures at each charge that they held lowered the least energy at some Fermi level by over 0.1 eV in 11, in r²SCAN's first supercell. The median of those falls was 0.4 eV (17% of the gap), and the largest 1.9 eV. Counting unstable charges too, 27 of 424 states fell by over 0.1 eV. This record's values include no such further random structures.", "To scale any error here, 0.1 eV is 4.8% of this crystal's gap in HSE06. The tests and other runs of ours that the methods' notes cite mostly used earlier builds of the programs."], "on r²SCAN": ["Aligned by the mean electrostatic potential, HSE06's valence-band top lies 0.24 eV below r²SCAN's, and its conduction-band bottom 0.05 eV above r²SCAN's, whose gap is 1.81 eV with the supercell's settings. Unless it is said below, a deep level stays put while those edges move, so its depth changes by that edge's shift.", "With r²SCAN, VASP also relaxed the states that are stable or nearly so in a larger supercell, of 128 atoms whose images lie 16.1 Å apart, and corrected them likewise. That changed their energies by −0.05 eV at +2, +0.10 eV at +1, +0.20 eV at 0, −0.02 eV at −1 and +0.05 eV at −2. One more state was run in that cell, but at a charge of +1 in a form that isn't r²SCAN's stable one, not every run there finished and came to rest, so its energy is less sure. The results include those changes, while the structures and the relaxation that follows a capture are the first cell's. Any other charge takes the change of the nearest one that was repeated. Counting from the valence-band top, the first cell alone gave (+2/+1) unsettled at 0.15 eV; (+1/0) at 0.86 eV; (0/−1) at 1.59 eV. A still larger cell might move (+2/+1), (0/−1) and the formation energy by up to as much again, either way.", "At a charge of 0, it has 4 As at 2.41 Å, where Al had 4 As at 2.46 Å. At a charge of −1, with three unpaired electrons and 72% of the atoms' spin on one Ir, it has 4 As at 2.45 Å, where Al had 4 As at 2.46 Å. At a charge of +1, with one unpaired electron and 68% of the atoms' spin on one Ir, it has 4 As at 2.41 Å, where Al had 4 As at 2.46 Å. At a charge of +2, it has 4 As at 2.40 Å, where Al had 4 As at 2.46 Å.", "At a charge of +1 the defect can capture an electron from the conduction-band bottom, which frees 1.15 eV. The atoms then move, by 3.4 amu^½ Å in mass-weighted distance, and give 0.26 eV to phonons, so the emission peaks at 0.89 eV. Of that relaxation, 0.04 eV is the correction for the cell's size, mostly for the ions' polarisation beyond it. The motion and its forces are only those within the cell. By the forces that set off that motion, the phonons' mean energy is 29 meV, and so the Huang–Rhys factor is 9.1. That makes the band 0.20 eV wide at half its height in the cold, and 0.29 eV at 300 K. The two states' parabolas cross 0.77 eV up, which is the classical barrier to capture without light. Any error in HSE06's gap passes into these energies. Stiff modes rule the phonons' mean energy, so the Huang–Rhys factor is a lower bound. This isn't the light of a transition within Ir's own d or f shells, which wasn't calculated. In our tests of an earlier version of this method in GaN, emission peaks were 0.15 to 0.9 eV too low, or 4 to 26% of its gap.", "Where Ir has a partly filled d or f shell, its levels are less sure, since r²SCAN misplaces such a shell. The spin isn't settled, since in the first supercell, with two unpaired electrons the charge of 0 lies only about 0.05 eV higher than with none; and with one unpaired electron the charge of −1 lies only about 0.02 eV higher than with three.", "With the Fermi level at the valence-band top, the formation energy is 12.04 eV at a charge of −4. By these runs that charge is never stable, and in a larger cell the defect may not keep it.", "The chemical potentials rest on energies at 0 K in r²SCAN, by our DFT code, of the elements, the host and any competing phases, each relaxed within its symmetry and searched for lower magnetic states in small cells. Those phases were picked from lists of known and predicted crystals by earlier calculations and learned potentials' estimates, so one may have been missed. Unmeasured cells that seem to be only the host with a little of the guest weren't counted."], "on HSE06": ["Our DFT code then relaxed the perfect cell and ten of the defect's structures in HSE06, on the same lattice. The perfect cell's atoms hardly moved. The valence-band top is the perfect cell's highest level, moved by HSE06's step from its k-point to the true top, and the gap of 2.1 eV is HSE06's by our DFT code.", "At each structure's end our DFT code searched for a lower electronic state, with the net spin free. The atoms were held in that search, so it can miss a state that is lower only once they have moved. For the states that count it found none more than 0.03 eV lower.", "With r²SCAN, VASP also relaxed the states that are stable or nearly so in a larger supercell, of 128 atoms whose images lie 16.1 Å apart, and corrected them likewise. That changed their energies by −0.05 eV at +2, +0.10 eV at +1, +0.20 eV at 0, −0.02 eV at −1 and +0.05 eV at −2. One more state was run in that cell, but at a charge of +1 in a form that isn't r²SCAN's stable one, not every run there finished and came to rest, so its energy is less sure. HSE06 wasn't run in that cell, and its energies at those charges are given the same changes. A still larger cell might move a level by up to as much again, either way. Any other charge takes the change of the nearest one that was repeated.", "As the Fermi level rises through the gap, the defect's charge goes from +2 to +1, then 0, then −1. (+2/+1) lies 0.21 eV above the valence-band top and 1.88 eV below the conduction-band bottom. (+1/0) lies 0.79 eV above the valence-band top and 1.30 eV below the conduction-band bottom. (0/−1) lies 1.30 eV above the valence-band top and 0.79 eV below the conduction-band bottom.", "Counting from the valence-band top, the study from r²SCAN's energies, in the same gap, has (+2/+1) at 0.33 eV; (+1/0) at 0.94 eV; (0/−1) at 1.37 eV.", "At a charge of 0, it has 4 As at 2.40 Å, where Al had 4 As at 2.46 Å. At a charge of +1, with one unpaired electron and 47% of the atoms' spin on one Ir, it has 4 As at 2.41 Å, where Al had 4 As at 2.46 Å. At a charge of −1, with three unpaired electrons and 50% of the atoms' spin on one Ir, it has 4 As at 2.43 Å, where Al had 4 As at 2.46 Å. At a charge of +2, it has 4 As at 2.38 Å, where Al had 4 As at 2.46 Å.", "The defect's own relaxation in HSE06 gained 0.01 eV at +2, 0.00 eV at +1, 0.01 eV at 0, 0.01 eV at −1, 0.01 eV at −2, 0.02 eV at −3 and 0.02 eV at −4.", "At a charge of +1 the defect can capture an electron from the conduction-band bottom, which frees 1.30 eV. The atoms then move, by 3.6 amu^½ Å in mass-weighted distance, and give 0.26 eV to phonons, so the emission peaks at 1.04 eV. Of that relaxation, 0.04 eV is the correction for the cell's size, mostly for the ions' polarisation beyond it. The motion and its forces are only those within the cell. By the forces that set off that motion, the phonons' mean energy is 27 meV, and so the Huang–Rhys factor is 9.5. That makes the band 0.20 eV wide at half its height in the cold, and 0.29 eV at 300 K. The two states' parabolas cross 1.0 eV up, which is the classical barrier to capture without light. Any error in HSE06's gap passes into these energies. Stiff modes rule the phonons' mean energy, so the Huang–Rhys factor is a lower bound. This isn't the light of a transition within Ir's own d or f shells, which wasn't calculated. This hybrid's light, as it's calculated here, wasn't checked against measurement.", "Where Ir has a partly filled d or f shell, its levels are less sure, since its starting structures and spins come from semilocal functionals, and a hybrid too can misplace such a shell. That near the valence-band top, and at so high a charge, (+2/+1) may not lie in the gap at all, given the error of the correction for the cell's size."], "on DD-RSH-CAM": ["Our DFT code then relaxed the perfect cell and ten of the defect's structures in DD-RSH-CAM, on the same lattice. The perfect cell's atoms hardly moved. The valence-band top is the perfect cell's highest level, moved by DD-RSH-CAM's step from its k-point to the true top, and the gap of 2.2 eV is DD-RSH-CAM's by our DFT code. DD-RSH-CAM's share of exact exchange falls from 100% at short range to 12% at long range, which is the inverse of the crystal's electronic permittivity, and is half way between at 0.4 Å.", "At each structure's end our DFT code searched for a lower electronic state, with the net spin free. The atoms were held in that search, so it can miss a state that is lower only once they have moved. For the states that count it found none more than 0.03 eV lower.", "With r²SCAN, VASP also relaxed the states that are stable or nearly so in a larger supercell, of 128 atoms whose images lie 16.1 Å apart, and corrected them likewise. That changed their energies by −0.05 eV at +2, +0.10 eV at +1, +0.20 eV at 0, −0.02 eV at −1 and +0.05 eV at −2. One more state was run in that cell, but at a charge of +1 in a form that isn't r²SCAN's stable one, not every run there finished and came to rest, so its energy is less sure. DD-RSH-CAM wasn't run in that cell, and its energies at those charges are given the same changes. A still larger cell might move a level by up to as much again, either way. Any other charge takes the change of the nearest one that was repeated.", "As the Fermi level rises through the gap, the defect's charge goes from +2 to +1, then 0, then −1. (+2/+1) lies 0.26 eV above the valence-band top and 1.97 eV below the conduction-band bottom. (+1/0) lies 0.84 eV above the valence-band top and 1.39 eV below the conduction-band bottom. (0/−1) lies 1.31 eV above the valence-band top and 0.93 eV below the conduction-band bottom.", "Counting from the valence-band top, the study from r²SCAN's energies, in HSE06's gap of 2.1 eV, has (+2/+1) at 0.33 eV; (+1/0) at 0.94 eV; (0/−1) at 1.37 eV. That puts (+2/+1) 1.76 eV, (+1/0) 1.15 eV and (0/−1) 0.72 eV below HSE06's conduction-band bottom.", "At a charge of 0, it has 4 As at 2.40 Å, where Al had 4 As at 2.46 Å. At a charge of +1, with one unpaired electron and 51% of the atoms' spin on one Ir, it has 4 As at 2.41 Å, where Al had 4 As at 2.46 Å. At a charge of −1, with three unpaired electrons and 54% of the atoms' spin on one Ir, it has 4 As at 2.43 Å, where Al had 4 As at 2.46 Å. At a charge of +2, it has 4 As at 2.37 Å, where Al had 4 As at 2.46 Å.", "The defect's own relaxation in DD-RSH-CAM gained 0.01 eV at +2, 0.00 eV at +1, 0.02 eV at 0, 0.00 eV at −1, 0.01 eV at −2, 0.02 eV at −3 and 0.02 eV at −4.", "At a charge of +1 the defect can capture an electron from the conduction-band bottom, which frees 1.39 eV. The atoms then move, by 3.8 amu^½ Å in mass-weighted distance, and give 0.29 eV to phonons, so the emission peaks at 1.10 eV. Of that relaxation, 0.04 eV is the correction for the cell's size, mostly for the ions' polarisation beyond it. The motion and its forces are only those within the cell. By the forces that set off that motion, the phonons' mean energy is 27 meV, and so the Huang–Rhys factor is 11. That makes the band 0.21 eV wide at half its height in the cold, and 0.30 eV at 300 K. The two states' parabolas cross 1.1 eV up, which is the classical barrier to capture without light. Any error in DD-RSH-CAM's gap passes into these energies. Stiff modes rule the phonons' mean energy, so the Huang–Rhys factor is a lower bound. This isn't the light of a transition within Ir's own d or f shells, which wasn't calculated. This hybrid's light, as it's calculated here, wasn't checked against measurement.", "Where Ir has a partly filled d or f shell, its levels are less sure, since its starting structures and spins come from semilocal functionals, and a hybrid too can misplace such a shell. That near the valence-band top, and at so high a charge, (+2/+1) may not lie in the gap at all, given the error of the correction for the cell's size."]}, "run_times": ["HSE06 single point, with a search for lower states, in our DFT code, 2 runs (54 atoms): 132 to 155 s each on 8 vCPUs (AMD EPYC).", "HSE06 relaxation, with a search for lower states, in our DFT code, 11 runs (54 atoms): 67 to 1,163 s each on 8 vCPUs (AMD EPYC, Intel Xeon).", "HSE06 band edges of the host in our DFT code (2 atoms): 9 s on 16 vCPUs (Intel Xeon).", "DD-RSH-CAM single point, with a search for lower states, in our DFT code, 2 runs (54 atoms): 248 to 579 s each on 8 vCPUs (Intel Xeon).", "DD-RSH-CAM relaxation, with a search for lower states, in our DFT code, 11 runs (54 atoms): 252 to 1,061 s each on 8 vCPUs (AMD EPYC, Intel Xeon).", "DD-RSH-CAM band edges of the host in our DFT code (2 atoms): 17 s on 16 vCPUs (Intel Xeon).", "HSE06 single point of a reference in our DFT code, 2 runs (1 atoms): 9 to 16 s each on 8 vCPUs (AMD EPYC).", "r²SCAN single point, with a search for lower states, in our DFT code, 5 runs (54 atoms): 114 to 470 s each on 8 vCPUs (AMD EPYC, Intel Xeon).", "r²SCAN single point of a reference in our DFT code, 2 runs (1 atoms): 3 to 5 s each on 8 vCPUs (AMD EPYC).", "G₀W₀ of the host in our DFT code (2 atoms): 15 s on 16 vCPUs (Intel Xeon).", "G₀W₀ of a doped supercell in our DFT code, 2 runs (54 atoms): 86 to 175 s each on 16 vCPUs (Intel Xeon)."]}